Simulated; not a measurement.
{"formula": "Y2Ni2Sn3", "space_group": "Cmcm", "property": "electric field gradients and quadrupole couplings", "method": {"name": "r²SCAN", "program": "our DFT code", "known_error": "In our tests on 74 crystals, 83 quadrupole couplings of various elements lay typically 10% from the measured ones, and within 25% four times in five, though small ones can be far off."}, "notes": ["The gradients are for atoms at rest. Vzz is the tensor's principal value of largest size. A coupling is the size of eQVzz/h, for the isotope's tabulated quadrupole moment Q (Stone, IAEA, INDC(NDS)-0833, 2021). A site's number counts its element's sites in the structure's order.", "Spin–orbit coupling is left out, which can move the gradients at and beside Sn. In our tests it moved some heavy elements' by next to nothing, and Bi's in Bi₂Se₃ by over half.", "The gradient at Ni is less sure than the known error says. In our repeats of gradients over 0.3 × 10²¹ V/m² that passed our other checks, our DFT code's and VASP's sizes differed by over a quarter at 17 of 48 sites of Ni and 12 of 44 of Ir, against 4% of all others."], "caution": "Some of these results are doubtful; see the notes after them.", "values": {"sites": {"Y1": {"Vzz_1e21_V_per_m2": 4.31, "asymmetry": 0.88}, "Y2": {"Vzz_1e21_V_per_m2": -3.48, "asymmetry": 0.89}, "Ni": {"Vzz_1e21_V_per_m2": -1.72, "asymmetry": 0.64, "Vzz_axis": "at 43° to its shortest bond (to Sn)", "isotope": "61Ni", "quadrupole_coupling_size_MHz": 6.75, "highest_NQR_line_MHz": 3.59}, "Sn1": {"Vzz_1e21_V_per_m2": -11.4, "asymmetry": 0.94}, "Sn2": {"Vzz_1e21_V_per_m2": -12.8, "asymmetry": 0.01}}}, "structure": {"cell": {"a": 4.387, "b": 19.128, "c": 7.066}, "sites": [["Y", "4c", 0, 0.0397, 0.25], ["Y", "4c", 0, 0.8351, 0.25], ["Ni", "8f", 0, 0.2946, 0.5535], ["Sn", "4c", 0, 0.2164, 0.25], ["Sn", "8f", 0, 0.4253, 0.0455]], "relaxed_in": "r²SCAN", "starting_structure": "a guess, made by putting other elements into a known structure and scaling its cell"}, "ground_state": {"method": "r²SCAN", "program": "our DFT code", "energy_above_hull_meV_per_atom": 62, "magnetic_order": "none"}, "notes_on_the_results": {"notes": ["By Löwdin's projections, Ni's d orbitals hold 8.94 electrons, and dxy + dx²−y² − (dxz + dyz)/2 − dz² is −0.01, with z along the axis of Vzz. These counts move charge from anions to cations, so they compare only between sites with like neighbours, and to about 0.03 electron. A positive imbalance makes Vzz more positive, but uneven p orbitals, which aren't counted, often outweigh it.", "At Y1, Y2, Sn1 and Sn2, a coarser mesh of k-points may change the gradient by up to a quarter, or by 0.04 × 10²¹ V/m² where it is small.", "Where the asymmetry is near 1, Vzz's sign and axis say little."]}, "run_times": {"this_property": ["Our DFT code, r²SCAN single point with electric field gradients, 2 runs (14 atoms): 26 s (360 k-points) and 30 s (756 k-points) on 16 vCPUs (Intel Xeon).", "Our DFT code, r²SCAN single point (14 atoms, 360 k-points): 31 s on 16 vCPUs (Intel Xeon).", "Together these used 23 vCPU-minutes."]}}